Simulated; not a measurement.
{"formula": "RhCu2Al7", "space_group": "P4/mnc", "property": "orbital make-up of the electronic states", "method": {"name": "r²SCAN, with Löwdin's projections of the states", "program": "our DFT code", "known_error": "In our tests on 61 crystals, our DFT code and VASP agreed within 0.05 eV on a centre and 1 point on a share nine times in ten, but another choice of orbitals often changes a share by 10 to 60% of itself, and typically moves a centre by 0.1 eV, or by 0.3 for an early metal's d and 0.7 for a metal's p."}, "notes": ["Our DFT code projects the states on free atoms' orbitals, made orthogonal by Löwdin's method, and our own script averages over energy, so counts and shares are approximate.", "A shell's centre is the mean energy of the middle 80% of its filled states, over all its element's atoms, and its marks are the means around their 10% and 90% points. Its count includes its share of the bonds, so a formally empty shell has one too.", "Energies are from the Fermi level, and states are counted down to −12 eV, or −17 for Al 3p. A shell may have gaps between its marks, so its centre is a mean and needn't be a level. Weight in a distant band can pull a mark far out, and the centre too.", "Densities of states are of both spins, and are converged to about 5%, except beside narrow peaks and in dips. Those at the Fermi level are averaged over about 0.1 eV, so beside a steep edge they take in its tail.", "The rest of the states lies in shells that aren't named, such as most elements' outer s, or in no orbital, as between the atoms. Most metals' empty p shells aren't projected on, so their neighbours' counts and shares take in part of that weight."], "structure": {"cell": {"a": 6.373, "c": 14.751}, "sites": [["Rh", "4e", 0, 0, 0.2024], ["Cu", "8h", 0.2317, 0.4055, 0], ["Al", "4e", 0, 0, 0.3726], ["Al", "8g", 0.351, 0.851, 0.25], ["Al", "16i", 0.0864, 0.699, 0.0973]], "relaxed_in": "r²SCAN", "starting_structure": "a calculated one from the Materials Project"}, "values": {"filled_shells": {"Rh 4d": {"electrons_per_atom": 8.5, "centre_eV": -3.92, "lower_mark_eV": -5.5, "upper_mark_eV": -2.2}, "Cu 3d": {"electrons_per_atom": 9.7, "centre_eV": -4.31, "lower_mark_eV": -5.4, "upper_mark_eV": -3.2}, "Al 3p": {"electrons_per_atom": 2.2, "centre_eV": -4.21, "lower_mark_eV": -8.5, "upper_mark_eV": -1.0}}, "states_at_the_fermi_level_per_eV_per_atom": 0.23, "mean_states_per_eV_per_atom_in_ranges_from_the_fermi_level": {"−1.5 to 0 eV": 0.28, "−0.3 to 0 eV": 0.25, "0 to 0.3 eV": 0.18, "0 to 1.5 eV": 0.25}, "shares_at_the_fermi_level_percent": {"Al 3p": 60, "Rh 4d": 7, "Cu 3d": 6, "the rest": 27}, "states_at_the_fermi_level_per_eV_per_atom_of_its_element": {"Rh 4d": 0.16, "Cu 3d": 0.068, "Al 3p": 0.19}}, "ground_state": {"method": "r²SCAN", "program": "our DFT code", "energy_above_hull_meV_per_atom": 9, "magnetic_order": "none"}, "notes_on_the_results": {"notes": ["Within 1.5 eV of the Fermi level the density of states, per eV and atom and averaged over about 0.1 eV, is highest (0.39) at +1.30 eV. Within 1.5 eV of the Fermi level it is lowest (0.18) at +0.30 eV."]}, "run_times": {"this_property": ["Our DFT code, r²SCAN single point with density of states (40 atoms, 108 k-points, 605-point k-mesh for the density of states): 72 s on 16 vCPUs (Intel Xeon)."]}}